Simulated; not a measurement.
{"formula": "C4H6CuO6", "space_group": "P2_1/c", "property": "electric field gradients and quadrupole couplings", "method": {"name": "r²SCAN+rVV10", "program": "dft", "known_error": "In our tests on 74 crystals, none a known magnet or with a U, 83 quadrupole couplings lay typically 10% from the measured ones, but small ones can be far off, and in four salts with nearly degenerate d orbitals Fe's Mössbauer splittings were mostly 1.6 to 3 times too large."}, "notes": ["The gradients are for atoms at rest. Vzz is the tensor's principal value of largest size. A coupling is the size of eQVzz/h, for the isotope's tabulated quadrupole moment Q (Stone, IAEA, INDC(NDS)-0833, 2021). A site's number counts its element's sites in the structure's order.", "The gradients are those of the magnetic state, whose order, uneven filling of the orbitals or slight distortion can give a site a gradient or an asymmetry that the structure's symmetry forbids. Where it makes a site's atoms differ, the largest is given. An NQR line leaves out the hyperfine field of that order, which would split it.", "Our tests had no ²H. Where water or a CH₃, NH₃ or NH₄ group turns, a measured coupling is an average, and can be far smaller.", "The remaining notes are on the crystal's structure and ground state.", "r²SCAN binds monovalent Cu in oxides too weakly against divalent Cu and the metal, by about 0.1 eV for each Cu atom in our test against measurement. So it makes Cu₂O unstable against CuO and Cu, though the real one is stable.", "Without a U, the gap in r²SCAN+rVV10 of a compound with moments on an open d shell can be several times too narrow.", "r²SCAN+rVV10 can choose the wrong magnetic order, or give one to a crystal that really has none."], "caution": "Some of these results are doubtful; see the notes after them.", "structure": {"cell": {"a": 5.1, "b": 6.603, "c": 9.568, "beta": 112.81}, "sites": [["Cu", "2a", 0, 0, 0], ["H", "4e", 0.199, -0.0087, 0.4196], ["H", "4e", 0.3284, 0.195, 0.3418], ["H", "4e", 0.459, 0.1964, 0.0821], ["C", "4e", 0.1172, 0.7059, 0.2085], ["C", "4e", 0.184, 0.1543, 0.3971], ["O", "4e", 0.2265, 0.6181, 0.3338], ["O", "4e", 0.2483, 0.66, 0.6651], ["O", "4e", 0.2512, 0.2366, 0.0357]], "relaxed_in": "r²SCAN+rVV10", "starting_structure": "a measured one from the Crystallography Open Database"}, "values": {"sites": {"Cu": {"Vzz_1e21_V_per_m2": -15.0, "asymmetry": 0.35, "Vzz_axis": "at 89° to its shortest bond (to O)", "isotope": "63Cu", "quadrupole_coupling_size_MHz": 79.6, "highest_NQR_line_MHz": 40.6}, "H1": {"Vzz_1e21_V_per_m2": 2.65, "asymmetry": 0.08, "isotope": "2H", "quadrupole_coupling_size_MHz": 0.183, "highest_NQR_line_MHz": 0.141}, "H2": {"Vzz_1e21_V_per_m2": 2.57, "asymmetry": 0.09, "isotope": "2H", "quadrupole_coupling_size_MHz": 0.178, "highest_NQR_line_MHz": 0.137}, "H3": {"Vzz_1e21_V_per_m2": 2.25, "asymmetry": 0.18, "isotope": "2H", "quadrupole_coupling_size_MHz": 0.155, "highest_NQR_line_MHz": 0.124}, "C1": {"Vzz_1e21_V_per_m2": 3.95, "asymmetry": 0.42}, "C2": {"Vzz_1e21_V_per_m2": 4.17, "asymmetry": 0.24}, "O1": {"Vzz_1e21_V_per_m2": -10.9, "asymmetry": 0.74, "isotope": "17O", "quadrupole_coupling_size_MHz": 6.76, "highest_NQR_line_MHz": 1.86}, "O2": {"Vzz_1e21_V_per_m2": 9.76, "asymmetry": 1.0, "isotope": "17O", "quadrupole_coupling_size_MHz": 6.04, "highest_NQR_line_MHz": 1.6}, "O3": {"Vzz_1e21_V_per_m2": -14.4, "asymmetry": 0.99, "isotope": "17O", "quadrupole_coupling_size_MHz": 8.88, "highest_NQR_line_MHz": 2.35}}}, "ground_state": {"method": "r²SCAN+rVV10", "program": "dft", "energy_above_hull_meV_per_atom": 152, "magnetic_order": "ferromagnetic", "kind_of_order_is_decided_in_this_method": false}, "notes_on_the_results": {"notes": ["By Löwdin's projections, Cu's d orbitals hold 9.26 electrons, and dxy + dx²−y² − (dxz + dyz)/2 − dz² is −0.64, with z along the axis of Vzz. These counts move charge from anions to cations, so they compare only between sites with like neighbours, and to about 0.03 electron. A positive imbalance makes Vzz more positive, but uneven p orbitals, which aren't counted, often outweigh it.", "Where the asymmetry is near 1, Vzz's sign and axis say little.", "The remaining notes are on the crystal's structure and ground state.", "Its volume ends 10% smaller and its cell's b ends 10% shorter than in the measured structure from which it began. The calculation leaves out thermal and zero-point expansion.", "The magnetic order is undecided, since the lowest states are too close to rank with confidence.", "The gap depends on the order: in r²SCAN+rVV10 and on the same k-points, another state, with opposed spins and no net moment, has a gap that is 0.06 eV wider."]}, "run_times": {"this_property": ["r²SCAN+rVV10 single point with electric field gradients (34 atoms, 160 k-points, spin-polarised): 45 s on 16 vCPUs (AMD EPYC).", "r²SCAN+rVV10 single point (34 atoms, 160 k-points, spin-polarised): 53 s on 16 vCPUs (AMD EPYC).", "Together these used 26 vCPU-minutes."]}}